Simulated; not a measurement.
{"formula": "ScMn2Pd5", "space_group": "I4/mmm", "property": "orbital make-up of the electronic states", "method": {"name": "r²SCAN, with Löwdin's projections of the states", "program": "our DFT code", "known_error": "In our tests on 61 crystals, our DFT code and VASP agreed within 0.05 eV on a centre and 1 point on a share nine times in ten, but another choice of orbitals often changes a share by 10 to 60% of itself, and typically moves a centre by 0.1 eV, or by 0.3 for an early metal's d and 0.7 for a metal's p."}, "notes": ["Our DFT code projects the states on free atoms' orbitals, made orthogonal by Löwdin's method, and our own script averages over energy, so counts and shares are approximate.", "A shell's centre is the mean energy of the middle 80% of its filled states, over all its element's atoms, and its marks are the means around their 10% and 90% points. Its count includes its share of the bonds, so a formally empty shell has one too.", "Energies are from the Fermi level, and states are counted down to −12 eV, or −17 for Sc 3d. A shell may have gaps between its marks, so its centre is a mean and needn't be a level. Weight in a distant band can pull a mark far out, and the centre too.", "Densities of states are of both spins, and are converged to about 5%, except beside narrow peaks and in dips. Those at the Fermi level are averaged over about 0.1 eV, so beside a steep edge they take in its tail.", "The d shell of Sc is wide enough to take in part of the neighbours' states, so its weight in the filled states and at the Fermi level can be too high.", "The remaining notes are on the crystal's structure and ground state.", "r²SCAN can give a metal moments that are too large, or that the real one lacks, and can choose the wrong order."], "caution": "Some of these results are doubtful; see the notes after them.", "structure": {"cell": {"a": 4.027, "c": 15.065}, "sites": [["Sc", "2a", 0, 0, 0], ["Mn", "4e", 0, 0, 0.2511], ["Pd", "2b", 0, 0, 0.5], ["Pd", "8g", 0, 0.5, 0.1318]], "relaxed_in": "r²SCAN", "starting_structure": "a calculated one from the Alexandria database"}, "values": {"filled_shells": {"Sc 3d": {"electrons_per_atom": 1.7, "centre_eV": -2.68, "lower_mark_eV": -4.7, "upper_mark_eV": -0.5}, "Mn 3d": {"electrons_per_atom": 5.4, "centre_eV": -3.29, "lower_mark_eV": -4.8, "upper_mark_eV": -1.4}, "Pd 4d": {"electrons_per_atom": 9.4, "centre_eV": -3.02, "lower_mark_eV": -4.7, "upper_mark_eV": -1.3}}, "states_at_the_fermi_level_per_eV_per_atom": 0.34, "mean_states_per_eV_per_atom_in_ranges_from_the_fermi_level": {"−1.5 to 0 eV": 0.75, "−0.3 to 0 eV": 0.41, "0 to 0.3 eV": 0.31, "0 to 1.5 eV": 0.31}, "shares_at_the_fermi_level_percent": {"Pd 4d": 20, "Mn 3d": 19, "Sc 3d": 17, "the rest": 44}, "states_at_the_fermi_level_per_eV_per_atom_of_its_element": {"Sc 3d": 0.46, "Mn 3d": 0.26, "Pd 4d": 0.11}}, "ground_state": {"method": "r²SCAN", "program": "our DFT code", "energy_above_hull_meV_per_atom": 23, "magnetic_order": "antiferromagnetic"}, "notes_on_the_results": {"notes": ["Within 1.5 eV of the Fermi level the density of states, per eV and atom and averaged over about 0.1 eV, is highest (1.40) at the lower end of that range. Within 1.5 eV of the Fermi level it is lowest (0.21) at +0.95 eV.", "The rest of the states lies in shells that aren't named, such as most elements' outer s, or in no orbital, as between the atoms. At the Fermi level it is so large that the named shells are a poor description. Most metals' empty p shells aren't projected on, so their neighbours' counts and shares take in part of that weight."]}, "run_times": {"this_property": ["Our DFT code, r²SCAN single point with density of states (16 atoms, 243 k-points, 1,280-point k-mesh for the density of states, spin-polarised): 80 s on 16 vCPUs (AMD EPYC)."]}}